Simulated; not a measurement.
{"formula": "KLiNp2Cl8", "space_group": "P-1", "property": "orbital make-up of the electronic states", "method": {"name": "r²SCAN+U (U = 1 eV on Np), with Löwdin's projections of the states", "program": "dft", "known_error": "We haven't tested it with a U on an f shell, and without a U another choice of orbitals often changes a share by 10 to 60% of itself, and typically moves a centre by 0.1 eV, or by 0.3 for an early metal's d and 0.7 for a metal's p."}, "notes": ["The DFT code projects the states on free atoms' orbitals, made orthogonal by Löwdin's method, and our own script averages over energy, so counts and shares are approximate.", "A shell's centre is the mean energy of the middle 80% of its filled states, over all its element's atoms, and its marks are the means around their 10% and 90% points. Its count includes its share of the bonds, so a formally empty shell has one too.", "Energies are from the valence-band top, and states are counted down to −12 eV, or −17 for K 3p, Np 6d and Cl 3p. A shell may have gaps between its marks, so its centre is a mean and needn't be a level. Weight in a distant band can pull a mark far out, and the centre too.", "The U lowers the filled states of the shell that it acts on and raises the empty ones, so these figures depend on its size.", "In reality the 5f states of Np are much changed by spin–orbit coupling and by correlation, which are left out, so their figures are only a rough guide.", "The shares of the highest filled and the lowest empty state are means over any states that are degenerate with them. Those within 0.3 eV can differ, since a flatter band nearby can outweigh that state.", "The rest of the states lies in shells that aren't named, such as most elements' outer s, or in no orbital, as between the atoms. Most metals' empty p shells aren't projected on, so their neighbours' counts and shares take in part of that weight.", "The d shell of Np is wide enough to take in part of the neighbours' states, so its weight in the filled states can be too high.", "The remaining notes are on the crystal's structure and ground state.", "The ground state's moments on neptunium are the spins alone, without the orbital moments that spin–orbit coupling brings. The real moments on neptunium, and their order, may be quite different, or they may vanish.", "With spin–orbit coupling a gap in r²SCAN+U is usually too narrow, so it needn't be nearer the real one than the gap without.", "r²SCAN+U can choose the wrong magnetic order, or give one to a crystal that really has none."], "caution": "The crystal's structure or ground state is in some doubt; see the notes after the results.", "values": {"filled_shells": {"K 3p": {"electrons_per_atom": 6.0, "centre_eV": -12.81, "lower_mark_eV": -12.9, "upper_mark_eV": -12.7}, "Np 6d": {"electrons_per_atom": 1.6, "centre_eV": null, "lower_mark_eV": null, "upper_mark_eV": -2.8}, "Np 5f": {"electrons_per_atom": 4.2, "centre_eV": -0.42, "lower_mark_eV": -2.0, "upper_mark_eV": -0.1}, "Cl 3p": {"electrons_per_atom": 5.5, "centre_eV": -3.1, "lower_mark_eV": -4.2, "upper_mark_eV": -2.2}}, "shares_within_0.3_eV_of_the_valence_band_top_percent": {"Np 5f": 88, "Cl 3p": 10, "the rest": 1}, "shares_within_0.3_eV_of_the_conduction_band_bottom_percent": {"Np 5f": 89, "Np 6d": 6, "Cl 3p": 3, "the rest": 2}, "shares_of_the_highest_filled_state_percent": {"Np 5f": 83, "Cl 3p": 16, "the rest": 1}, "shares_of_the_lowest_empty_state_percent": {"Np 5f": 93, "Np 6d": 2, "Cl 3p": 2, "the rest": 3}, "other_spins_edge_below_the_valence_band_top_eV": 2.02, "other_spins_edge_above_the_conduction_band_bottom_eV": 0.75, "top_and_bottom_have_opposite_spins": false}, "structure": {"cell": {"a": 6.422, "b": 6.623, "c": 8.6, "alpha": 90.55, "beta": 90.98, "gamma": 94.17}, "sites": [["K", "1a", 0, 0, 0], ["Li", "1b", 0, 0, 0.5], ["Np", "2i", 0.4998, 0.4991, 0.2589], ["Cl", "2i", 0.228, 0.1699, 0.2904], ["Cl", "2i", 0.2323, 0.1661, 0.719], ["Cl", "2i", 0.2756, 0.6618, 0.4983], ["Cl", "2i", 0.2851, 0.6415, 0.9985]], "relaxed_in": "r²SCAN+U (U = 1 eV on Np)", "starting_structure": "a calculated one from the Alexandria database"}, "ground_state": {"method": "r²SCAN+U", "program": "dft", "energy_above_hull_meV_per_atom": 92, "magnetic_order": "ferromagnetic", "kind_of_order_is_decided_in_this_method": false}, "notes_on_the_results": {"notes": ["Part of Np 6d lies far down, among the s bands, which pull its lower mark down to −15.4 eV, and can pull its centre too, which comes out at −5.58 eV, so neither is given as a value.", "The highest energy at which K 3p holds most of the states is −12.71 eV, and the next band begins 7.90 eV above that.", "The remaining notes are on the crystal's structure and ground state.", "The magnetic order is undecided, since the lowest states are too close to rank with confidence.", "The electrons with a U may settle in several states, and this is the lowest that a search found in this cell. An order of f orbitals can distort a crystal far more here than it really does."]}, "run_times": {"this_property": ["r²SCAN+U single point with density of states (12 atoms, 48 k-points, 567-point k-mesh for the density of states, spin-polarised): 6.0 min on 16 vCPUs (Intel Xeon)."]}}